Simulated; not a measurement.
{"formula": "TiPdAl2", "space_group": "P4/mmm", "property": "magnetic ground state among collinear orders", "method": {"name": "r²SCAN", "program": "dft", "known_error": "On metals with no moment on V to Ni or in an f shell in our tests, it told rightly whether a magnet has a net moment or is an antiferromagnet in 4 of 7, gave moments to 7 of 18 that have no magnetic order, and made weak magnets' moments several times too large. Its competing phases and elements may have used any of our builds. Put on one zero, their energies agreed within 0.13 meV per atom in nine of ten, but about one magnetic run in fifty ended in another state."}, "notes": ["The moments are spins alone, and a site's is that within a sphere whose radius is about 0.4 of its atom's shortest bond."], "caution": "Some of these results are doubtful; see the notes after them.", "structure": {"cell": {"a": 4.007, "c": 3.774}, "sites": [["Ti", "1a", 0, 0, 0], ["Pd", "1c", 0.5, 0.5, 0], ["Al", "2e", 0, 0.5, 0.5]], "relaxed_in": "r²SCAN", "starting_structure": "a calculated one from the Alexandria database"}, "values": {"magnetic_order": "antiferromagnetic", "kind_of_order_is_decided_in_this_method": false, "net_moment_μB_per_formula_unit": 0.0, "site_moments_μB": {"Ti": [0.42, -0.42], "Pd": [0.08, -0.08]}, "list_of_orders": [{"order": "the ground state's order (spins opposed in all of the Ti–Ti pairs at 3.76 Å)", "energy_meV_per_magnetic_atom": -0.6}, {"order": "no moments", "energy_meV_per_magnetic_atom": 0}]}, "ground_state": {"method": "r²SCAN", "program": "dft", "energy_above_hull_meV_per_atom": 62}, "notes_on_the_results": {"notes": ["By their coarse meshes of k-points, the list's energies can be several meV off.", "Another structure of this formula, one from Alexandria in space group P4/mmm too but with its atoms arranged differently, lies 51 meV per atom below the crystal.", "The magnetic order is undecided, since the lowest states are too close to rank with confidence. The values are for one of them. Spins are opposed in all of the Ti–Ti pairs at 3.77 Å and in none at 4.01 Å. The spins form alternating (001) layers, 3.8 Å apart. Only some starts reach its moments, and DFT often gives such a metal moments that the real one lacks, so this one's may not be real.", "This is the lowest state found from nine collinear starts. The list's distances and energies, per Ti, are from rougher runs with fewer k-points, on the structure relaxed from parallel spins. With the two compared states relaxed and with the full k-points, this state lies 1.5 meV per Ti below the state without moments."]}}